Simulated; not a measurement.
{"formula": "TlGd(PO4)2", "space_group": "I-4m2", "property": "magnetic ordering temperature, exchange couplings and magnons", "method": {"name": "r²SCAN fit to collinear orders' energies, with a classical Monte Carlo", "program": "The DFT code and UppASD 6.0.2", "known_error": "Our tests had too few crystals with such spins to give its error."}, "notes": ["These values belong to the calculated collinear order, which may well not be the real one, and another order would have others.", "The couplings are from the energies of collinear orders, with the relaxed crystal held. 6 runs were made, in cells of up to 24 atoms. The k-meshes have 32 to 36 points.", "The model leaves out anisotropy, which can hold a collinear order against a small gain.", "The Curie–Weiss temperature is much rougher than an ordering temperature, and can have the wrong sign where couplings compete.", "A coupling's neighbours are the number of such pairs that an atom of its first site has, on average.", "With the same couplings, quantum spins S would have mean-field and Curie–Weiss temperatures (S + 1)/S times as large as these classical ones.", "The model leaves out the spins' dipolar energy, which matters where they order at a few kelvin.", "The values leave out spin–orbit coupling.", "The remaining notes are on the crystal's structure and ground state.", "The gap in r²SCAN is typically 20 to 30% too narrow, by our tests.", "r²SCAN can choose the wrong magnetic order, or give one to a crystal that really has none."], "caution": "Some of these results are doubtful; see the notes after them.", "values": {"curie_temperature_K": null, "mean_field_temperature_K": null, "curie_weiss_temperature_K": -0.66, "model_keeps_the_order": false, "magnon_bandwidth_meV": null, "mean_spins_with_what_they_induce_μB": {"Gd": 7.0}, "chief_couplings": [{"pair": "Gd–Gd", "distance_Å": 5.78, "neighbours": 8, "J_meV": -0.01}, {"pair": "Gd–Gd", "distance_Å": 6.04, "neighbours": 2, "J_meV": -0.01}, {"pair": "Gd–Gd", "distance_Å": 6.97, "neighbours": 4, "J_meV": -0.02}]}, "structure": {"cell": {"a": 6.972, "c": 6.039}, "sites": [["Tl", "2a", 0, 0, 0], ["Gd", "2c", 0, 0.5, 0.25], ["P", "2b", 0, 0, 0.5], ["P", "2d", 0, 0.5, 0.75], ["O", "8i", 0.1727, 0, 0.6607], ["O", "8i", 0.3274, 0, 0.0899]], "relaxed_in": "r²SCAN", "starting_structure": "a calculated one, made by putting other elements into a structure from the Materials Project or the Crystallography Open Database and relaxing it with the learned potential PET-OMat"}, "ground_state": {"method": "r²SCAN", "program": "dft", "energy_above_hull_meV_per_atom": 26, "magnetic_order": "ferromagnetic", "kind_of_order_is_decided_in_this_method": false}, "notes_on_the_results": {"notes": ["They are fitted to E = −Σ J e·e over pairs of unit vectors, so a positive J favours parallel spins. There are 3 couplings, out to 7.0 Å, which take in those of longer bonds. They have as many terms as there are energies, so nothing tests the fit. One of the orders lies 0.12 meV per spin below the calculated order.", "All of one atom's couplings add up to: Gd −0.17 meV.", "Cooled in UppASD, the model ends in a spiral with a period of about 7.6 Å, 0.14 meV per spin below this order. In that state the Gd–Gd pairs at 5.78 Å that are parallel in this order have a mean cosine of 0.00, and the Gd–Gd pairs at 6.97 Å that are parallel in this order have a mean cosine of −1.00.", "In a classical Monte Carlo (UppASD) the cooled state orders at 0.30 K, against 0.43 K in mean field. Since that state isn't the collinear order that was calculated, neither of its temperatures is given as a value.", "The remaining notes are on the crystal's structure and ground state.", "The magnetic order is undecided, since the lowest states are too close to rank with confidence."]}, "run_times": {"this_property": ["r²SCAN single point, 6 runs (24 atoms, spin-polarised): from 19 s to 31 s (both of those: 32 k-points) on 4 vCPUs (Intel Xeon), summing to 2.3 min.", "UppASD, classical Heisenberg Monte Carlo temperature scan with the model's ground state (1 spin and 7 couplings per cell, supercells of some thousands of spins): 31 s on 16 vCPUs (AMD EPYC).", "Together these used 17 vCPU-minutes."]}}